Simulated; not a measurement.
{"what": "the F 1s, Si 2p and O 1s XPS lines at a defect", "defect": "a vacancy of O", "passivant": "2 F", "place": "0.6 Å into the amorphous Al₂O₃ from interface 1, amorphous Al₂O₃ under amorphous SiO₂", "stack": "amorphous Al₂O₃ on amorphous SiO₂", "series": ["XPS lines: the passivants of one O vacancy (at O128, a vacancy of O) in a stack of amorphous Al₂O₃ on amorphous SiO₂, by the passivant"], "model": "The clean cell has 235 atoms and is 11.0 × 11.0 Å in the plane. It repeats 11 Å of amorphous Al₂O₃ and 13 Å of amorphous SiO₂, with no vacuum. The periodic stack has 11 Å of amorphous Al₂O₃ and 13 Å of amorphous SiO₂, with two abrupt interfaces and no hydrogen. Both glasses were melted and quenched together, with walls to keep their cations from mixing, on the learned potential NEP89, and then annealed on the learned potential PET-MAD, while a restraint kept the layers from polarising along the normal. This one was chosen from 8 that r²SCAN relaxed, by their energies, gaps, built-in fields and odd coordinations. r²SCAN aged it by keeping whichever of 140 local disturbances lowered it, and relaxed its atoms and its period at a fixed area. It is one model of many possible local structures.", "method": "XPS binding energies by ΔSCF in VASP 6.6.1, with plane waves to 420 eV and PAW potentials, in the screened hybrid HSE06, the meta-GGA r²SCAN and the GGA PBEsol, each self-consistent. A binding energy is the total energy with one core electron taken from one atom, less the ground state's, with the atoms held. The valence electrons relax about the hole. The hole is spherical and has no spin, and the other core electrons are frozen, so there are no multiplets, spin–orbit splittings, satellites or widths. The structures were relaxed beforehand in our DFT code's HSE06. The runs have the one k-point (¼, ¼, ¼). The electron leaves the cell, and the hole's periodic images are removed by this study's own solution of Komsa and Pasquarello's model, with the layers' calculated optical permittivities. That leaves a lone hole at its nearest interface, with the thick layer on each side going on for ever, and with any layer of under 8.5 Å between them as it is. No layer has free carriers. The defect has the lowest form that a search found near its site, from starts that were built by rule or proposed by learned potentials. It's named as it was built, and its bonds show what it became. Only a few of the added and near atoms have a hole. Most near ones were picked for a bond to an added atom or for the largest change of their potential in our DFT code, so they aren't typical. Each charge has the spin that a search for lower electronic states found in our DFT code, and keeps it with the hole. Of the charges that stayed at the defect, those given are up to three that HSE06 has lowest as the Fermi level crosses the gap of amorphous Al₂O₃, with the one at its top, and the neutral one of a bare O vacancy. None under −4 was tried, and those over +4 only for some impurities and added protons. The defect's own images are removed by that model too, with static permittivities, and its cell is lined up with the clean stack at the far atoms. The PAW files are Al_GW, F, O and Si_GW. VASP's warning from BRMIX comes once, as a charged cell's run starts from neutral atoms' densities, and is harmless there. Where mixing didn't settle, a run went on by direct minimisation, and any error from FEXCP is that first try's.", "known_errors": "Against measurements, this study's HSE06 values (r²SCAN's at metals) were off on average by 0.32 eV (28.4%) in 55 shifts of atoms at interfaces or defects (with the right sign in 50 of the 51 of 0.3 eV or more), 0.33 eV (12.1%) in 16 shifts between layers (with the right sign in 16 of the 16 of 0.3 eV or more) and 0.42 eV (42% of a typical shift of 1 eV) in 38 lines counted from another element's or from a metal's Fermi level. Our marks are 25% with nine right signs in ten for each of the first two groups, and 0.5 eV for the third. By those, the first misses. Without GeO₂'s values, whose miss led us to change Ge's PAW file, the first group was 0.29 eV (26.6%) off, and the first misses. 49 more measured values have no calculated one. A measured peak's assignment to a bonding is itself often inferred, and some were measured on another shell, as Ga's and Ge's 3d. Of the shifts in the first two groups, Si's 36 were 0.20 eV (10.8%) off; O's 12 were 0.50 eV (32.1%) off. As a test of the frozen core, HSE06's shifts between gas molecules were set against all-electron ΔSCF in PySCF: F 1s was, on average over 9 shifts, 0.05 eV (3%) off, mostly too large; Si 2p was, on average over 5 shifts, 0.26 eV (12%) too large; O 1s was, on average over 15 shifts, 0.02 eV (1%) off. In r²SCAN, a cell of twice the area moved six shifts in three clean stacks by up to 0.04 eV (4% of a shift of 1 eV), and a 4 × 4 mesh of k-points by up to 0.01. A shift between two layers includes this model's interface dipole. Its error can only be judged from the band offsets, which have the functional's own error too. Over this study's defects the size checks average 0.02, 0.03 and 0.07 eV at charges 0, ±1 and ±2 (about 9, 3 and 6% of the initial-state changes), though far-reaching forms have none. At ±3 and ±4, where few have one, the correction for the defect's images averages 0.4 eV (25%). No higher charge has one, so those are the least sure. ", "conventions": "A shift is positive where the binding energy is higher, and counts from a layer's mean line in the clean stack: Si 2p from that of the amorphous SiO₂ and O 1s from that of the amorphous Al₂O₃. A mean line is that of the layer's regular inner atoms, with their mean initial state and the mean screening of up to three of them. A shift's initial-state part is that of the core's Kohn–Sham level in the ground state, and its final-state part is the rest, which comes from how the hole is screened. Each binding energy is calculated as a difference from the same line in a gas, and put on an absolute scale by the measured F 1s at 694.23 eV in HF (as given in Huang, J. Chem. Theory Comput., 20, 7990, 2024), Si 2p at 107.3 eV in SiH₄ (as given in Ozaki, arXiv:1607.05544, 2016) and O 1s at 539.9 eV in H₂O (as given in Huang, J. Chem. Theory Comput., 20, 7990, 2024). A shift uses no measured value. The valence edge of amorphous Al₂O₃ is its bulk's, at the layer's middle in the clean stack, in each functional's own bands, and a crystal's includes spin–orbit coupling. Its distance from this cell's last filled level is our DFT code's, with r²SCAN's for PBEsol. A measurement from the Fermi level is higher by that level's height over the edge. An IAO charge is an atom's charge in our DFT code's intrinsic atomic orbitals, in HSE06, without the hole. Atoms keep their numbers in the clean stack. A depth counts from the plane that divides two layers, which an interface's own atoms can lie on either side of. Interface 1 is amorphous Al₂O₃ under amorphous SiO₂. Interface 2 is amorphous Al₂O₃ over amorphous SiO₂. Added atoms follow the last. A change is an atom's binding energy with the defect, less its own in the clean stack. Places in Å count from the defect's centre, with z across the layers.", "mean_lines_of_the_clean_stack": [{"line": "O 1s", "layer": "amorphous Al₂O₃", "inner_atoms": 36, "of_which_a_hole_counts_in_the_mean": 3, "shift_eV": "the zero", "O 1s binding energy from the valence edge of amorphous Al₂O₃, eV": {"HSE06": 528.57, "r²SCAN": 529.46, "PBEsol": 529.8}, "standard_deviation_of_their_initial_state_shifts_in_PBEsol_eV": 0.51, "slope_of_the_layer's_initial_state_shifts_along_z_in_PBEsol_eV_per_nm": -0.09, "part of the line that is screening by the other layers, in the continuum model, eV": 0.03}, {"line": "Si 2p", "layer": "amorphous SiO₂", "inner_atoms": 17, "of_which_a_hole_counts_in_the_mean": 3, "shift_eV": "the zero", "Si 2p binding energy from the valence edge of amorphous Al₂O₃, eV": {"HSE06": 100.19, "r²SCAN": 101.01, "PBEsol": 101.13}, "standard_deviation_of_their_initial_state_shifts_in_PBEsol_eV": 0.2, "slope_of_the_layer's_initial_state_shifts_along_z_in_PBEsol_eV_per_nm": -0.02, "part of the line that is screening by the other layers, in the continuum model, eV": -0.04}, {"line": "O 1s", "layer": "amorphous SiO₂", "inner_atoms": 33, "of_which_a_hole_counts_in_the_mean": 3, "shift_eV": {"HSE06": 0.68, "r²SCAN": 0.68, "PBEsol": 0.68}, "O 1s binding energy from the valence edge of amorphous Al₂O₃, eV": {"HSE06": 529.25, "r²SCAN": 530.14, "PBEsol": 530.48}, "standard_deviation_of_their_initial_state_shifts_in_PBEsol_eV": 0.16, "slope_of_the_layer's_initial_state_shifts_along_z_in_PBEsol_eV_per_nm": -0.02, "part of the line that is screening by the other layers, in the continuum model, eV": -0.04}], "the_same_atoms_in_the_clean_stack": [{"atom": "Si132", "place": "0.2 Å into the amorphous Al₂O₃ from interface 1", "bonds_angstrom": {"O128": 1.593, "O110": 1.605, "O65": 1.614, "O208": 1.682}, "iao_charge": 1.76, "Si 2p shift, eV": {"HSE06": -0.82, "r²SCAN": -0.82, "PBEsol": -0.81}, "parts_of_PBEsol's_shift_eV": {"initial_state": -0.62, "final_state": -0.19}}, {"atom": "O213", "place": "1.4 Å into the amorphous Al₂O₃ from interface 1", "bonds_angstrom": {"Al31": 1.754, "Al50": 1.825, "Al39": 1.962}, "bond_angles_degrees": [97, 107, 153], "iao_charge": -0.9, "O 1s shift, eV": {"HSE06": -0.07, "r²SCAN": -0.08, "PBEsol": -0.06}, "parts_of_PBEsol's_shift_eV": {"initial_state": -0.08, "final_state": 0.02}}], "with_the_defect": [{"charge": "0", "net_spin_moment_mu_B": 0, "Fermi levels at which our DFT code's HSE06 has it lowest of the charges that stayed at the defect, in eV over the valence edge of amorphous Al₂O₃ where that layer comes nearest, in a gap of 5.44 eV": [0.0, 5.44], "place": "0.2 Å into the amorphous Al₂O₃ from interface 1", "new_bonds_angstrom": {"Al38–F236": 1.82, "Al50–F237": 1.74, "Si132–F236": 1.7}, "atoms_with_a_hole": [{"atom": "F236", "which": "added", "place": "0.6 Å into the amorphous Al₂O₃ from interface 1", "bonds_angstrom": {"Si132": 1.695, "Al38": 1.818}, "bond_angles_degrees": [112], "iao_charge": -0.45, "F 1s binding energy from the valence edge of amorphous Al₂O₃, eV": {"HSE06": 685.47, "r²SCAN": 686.41, "PBEsol": 686.52}}, {"atom": "F237", "which": "added", "place": "0.4 Å into the amorphous SiO₂ from interface 1", "bonds_angstrom": {"Al50": 1.743}, "iao_charge": -0.6, "F 1s binding energy from the valence edge of amorphous Al₂O₃, eV": {"HSE06": 681.12, "r²SCAN": 682.1, "PBEsol": 682.38}}, {"atom": "Si132", "which": "bonded to the added F", "place": "0.2 Å into the amorphous Al₂O₃ from interface 1", "bonds_angstrom": {"O110": 1.582, "O65": 1.584, "O208": 1.616, "F236": 1.695}, "iao_charge": 1.83, "Si 2p shift, eV": {"HSE06": 0.54, "r²SCAN": 0.5, "PBEsol": 0.42}, "parts_of_PBEsol's_shift_eV": {"initial_state": 0.57, "final_state": -0.15}, "change_eV": {"HSE06": 1.36, "r²SCAN": 1.32, "PBEsol": 1.24}, "parts_of_PBEsol's_change_eV": {"initial_state": 1.19, "final_state": 0.05}}, {"atom": "O213", "which": "3.6 Å from the defect's centre", "place": "1.5 Å into the amorphous Al₂O₃ from interface 1", "bonds_angstrom": {"Al31": 1.738, "Al50": 1.875, "Al39": 1.909}, "bond_angles_degrees": [94, 109, 143], "iao_charge": -0.91, "O 1s shift, eV": {"HSE06": -0.48, "r²SCAN": -0.48, "PBEsol": -0.44}, "parts_of_PBEsol's_shift_eV": {"initial_state": -0.49, "final_state": 0.05}, "change_eV": {"HSE06": -0.4, "r²SCAN": -0.4, "PBEsol": -0.38}, "parts_of_PBEsol's_change_eV": {"initial_state": -0.41, "final_state": 0.03}}], "near_atoms_angstrom": {"F236": [-0.77, -0.19, -0.31], "Si132": [-0.62, 1.46, 0.03], "F237": [1.53, 0.55, 0.64], "O208": [0.47, 1.95, -1.07], "O65": [-0.49, 1.72, 1.58], "Al38": [-1.39, -0.49, -1.99], "O57": [0.0, -2.83, -0.03], "O110": [-2.02, 2.02, -0.45], "Al50": [2.24, 1.88, -0.23], "O70": [-0.19, 0.29, -2.95], "O80": [-1.74, -1.86, 1.91], "O64": [2.61, -2.01, -0.86], "O98": [-2.98, 0.06, -1.71], "Si162": [-1.25, -3.07, 0.96], "O213": [3.23, 0.7, -1.3], "O96": [-1.51, -2.1, -2.59], "Si136": [0.45, 2.9, 2.21], "O219": [1.6, 3.19, 1.08], "O122": [3.86, 1.81, 0.91], "O107": [2.87, 1.01, 3.3], "O196": [4.47, -0.88, 0.6]}, "PBEsol's initial-state changes of the near atoms' lines, with no hole, eV": {"Si132 2p": 1.19, "O208 1s": 0.01, "O65 1s": 0.1, "Al38 2p": 1.17, "O57 1s": 0.28, "O110 1s": 0.29, "Al50 2p": -0.65, "O70 1s": 0.38, "O80 1s": 0.18, "O64 1s": -0.03, "O98 1s": 0.24, "Si162 2p": 0.08, "O213 1s": -0.41, "O96 1s": 0.24, "Si136 2p": -0.05, "O219 1s": -0.2, "O122 1s": -0.3, "O107 1s": -0.19, "O196 1s": -0.03}}], "agreement_of_the_functionals_on_the_changes": {"margin": 0.1, "all methods": {"on_each_atom's_sign": {"agree": 2, "disagree": 0}, "on_each_pair's_order": {"agree": 1, "disagree": 0}}, "r²SCAN against HSE06": {"on_each_atom's_sign": {"agree": 2, "disagree": 0}, "on_each_pair's_order": {"agree": 1, "disagree": 0}, "mean_difference": -0.02, "mean_absolute_difference_as_percent_of_the_mean_size": 2.3, "mean_absolute_difference_in_changes_between_atoms_as_percent_of_their_mean_size": 2.3}, "PBEsol against HSE06": {"on_each_atom's_sign": {"agree": 2, "disagree": 0}, "on_each_pair's_order": {"agree": 1, "disagree": 0}, "mean_difference": -0.05, "mean_absolute_difference_as_percent_of_the_mean_size": 8.0, "mean_absolute_difference_in_changes_between_atoms_as_percent_of_their_mean_size": 8.0}}, "median minutes for one hole on 32 CPUs, with each functional starting from the last one's orbitals": {"PBEsol": 2.9, "r²SCAN": 3.0, "HSE06": 12.7}, "run_times": ["single points of the ground state in VASP, in PBEsol, then r²SCAN, then HSE06, 2 runs (235 to 236 atoms): 1,605 to 1,848 s each on 32 vCPUs (AMD EPYC).", "single points with a core hole in VASP, in PBEsol, then r²SCAN, then HSE06, 15 runs (235 to 236 atoms): 871 to 1,429 s each on 32 vCPUs (AMD EPYC, Intel Xeon)."]}